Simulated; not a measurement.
{"formula": "Zr5RuSb3", "space_group": "P6_3/mcm", "property": "Raman spectrum", "method": {"name": "harmonic modes at Γ, from force constants by perturbation theory in r²SCAN", "program": "The DFT code, with our own scripts for the modes and their symmetries", "known_error": "In our tests on 8 metals, half of 23 measured Raman lines were met within 2.1%, but three were 13 to 15% off; none of those crystals had an imaginary mode at Γ."}, "notes": ["Only a few kinds of bond are examined in naming a mode's motion, so it may also stretch others.", "The lines' areas aren't calculated.", "The k-points can move a metal's low modes far: in our tests a denser mesh raised one by half in one metal, and made a large imaginary one real in another.", "The values leave out spin–orbit coupling."], "caution": "Some of these results are doubtful; see the notes after them.", "values": {"lines_allowed_by_symmetry": 10, "strongest_line_cm-1": null, "strongest_line_percent_of_area": null, "strongest_line_efficiency_1e-9_per_cm_per_sr": null, "total_efficiency_1e-9_per_cm_per_sr": null, "lines": [{"frequency_cm-1": 88, "symmetry": "E1g", "kinetic_energy_and_motion": "Zr 64%, Sb 36%"}, {"frequency_cm-1": 94, "symmetry": "E2g", "kinetic_energy_and_motion": "Zr 56%, Sb 44%"}, {"frequency_cm-1": 117, "symmetry": "E1g", "kinetic_energy_and_motion": "Zr 63%, Sb 37%; stretches Zr–Sb"}, {"frequency_cm-1": 128, "symmetry": "A1g", "kinetic_energy_and_motion": "Sb 83%, Zr 17%"}, {"frequency_cm-1": 135, "symmetry": "E2g", "kinetic_energy_and_motion": "Zr 68%, Sb 32%"}, {"frequency_cm-1": 137, "symmetry": "E2g", "kinetic_energy_and_motion": "Zr 58%, Sb 42%"}, {"frequency_cm-1": 163, "symmetry": "E2g", "kinetic_energy_and_motion": "Zr 62%, Sb 38%; stretches Zr–Sb"}, {"frequency_cm-1": 181, "symmetry": "E1g", "kinetic_energy_and_motion": "Zr 73%, Sb 27%; stretches Zr–Sb"}, {"frequency_cm-1": 182, "symmetry": "E2g", "kinetic_energy_and_motion": "Zr 56%, Sb 44%; stretches Zr–Sb"}, {"frequency_cm-1": 204, "symmetry": "A1g", "kinetic_energy_and_motion": "Zr 83%, Sb 17%"}], "optical_modes_by_where_symmetry_allows_them": {"Raman": "2A1g + 3E1g + 5E2g", "infrared": "3A2u + 5E1u", "neither Raman nor infrared": "3A2g + B1g + 4B1u + 2B2g + 2B2u + 4E2u"}}, "structure": {"cell": {"a": 8.688, "c": 5.871}, "sites": [["Zr", "4d", "1/3", "2/3", 0], ["Zr", "6g", 0.2546, 0, 0.25], ["Ru", "2b", 0, 0, 0], ["Sb", "6g", 0.6057, 0, 0.25]], "relaxed_in": "r²SCAN", "starting_structure": "a calculated one from the Materials Project"}, "ground_state": {"method": "r²SCAN", "program": "dft", "energy_above_hull_meV_per_atom": 82, "magnetic_order": "none"}, "notes_on_the_results": {"notes": ["In r²SCAN the crystal has no gap, so any laser would be in resonance.", "An imaginary frequency means that in r²SCAN the crystal would distort along that vibration. Moving the atoms along the vibration at 50i cm⁻¹ would lower the space group to Ama2 or Amm2, or further, depending on how its components are combined.", "An imaginary mode, E1u at 50i cm⁻¹, isn't Raman-active, and so isn't among the lines.", "Its harmonic spectrum, by frozen waves, has a mode of 61i cm⁻¹ at L, so the crystal may distort at 0 K, and all of this is for the undistorted structure."]}, "run_times": {"this_property": ["r²SCAN DFPT Γ-point phonons with their ground state (18 atoms, 324 k-points): 41 min on 16 vCPUs (AMD EPYC)."]}}